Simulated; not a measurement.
{"formula": "Sr3Au4As2", "space_group": "C2/m", "property": "Mössbauer parameters", "of": {"nucleus": "197Au"}, "method": {"name": "r²SCAN+rVV10", "program": "dft", "known_error": "Those of linear gold(I) were 11 to 38% too small, and those of square-planar gold(III) up to 1.9 mm/s off, most of all where the measured one is near zero."}, "notes": ["Spin–orbit coupling is left out, which can move the gradients at and beside Au. In our tests it moved some heavy elements' by next to nothing, and Bi's in Bi₂Se₃ by over half.", "The line was fitted to shifts from −1.47 to +2.45 mm/s, so one outside that range may be further off."], "values": {"sites": {"Au1": {"isomer_shift_mm_per_s": null, "quadrupole_splitting_mm_per_s": 5.01, "Vzz_1e21_V_per_m2": 47.1, "asymmetry": 0.13, "Vzz_axis": "at 89° to its shortest bond (to As)"}, "Au2": {"isomer_shift_mm_per_s": null, "quadrupole_splitting_mm_per_s": 4.52, "Vzz_1e21_V_per_m2": 41.7, "asymmetry": 0.35, "Vzz_axis": "at 89° to its shortest bond (to As)"}}}, "structure": {"cell": {"a": 11.4, "b": 4.518, "c": 8.96, "beta": 107.21}, "sites": [["Sr", "2a", 0, 0, 0], ["Sr", "4i", 0.3337, 0, 0.3379], ["Au", "4i", 0.0538, 0, 0.381], ["Au", "4i", 0.2799, 0, 0.9352], ["As", "4i", 0.393, 0, 0.7209]], "relaxed_in": "r²SCAN+rVV10", "starting_structure": "a calculated one from the Alexandria database"}, "ground_state": {"method": "r²SCAN+rVV10", "program": "dft", "energy_above_hull_meV_per_atom": 25, "magnetic_order": "none"}, "notes_on_the_results": {"notes": ["The parameters are for atoms at rest. Velocities are for the γ ray of 77.3 keV. The splitting has the sign of eQVzz, for the ground level's tabulated quadrupole moment Q of +547 mb (Stone, IAEA, INDC(NDS)-0833, 2021). A site's number counts its element's sites in the structure's order.", "At Au1 the isomer shift comes out as +3.86 mm/s.", "At Au2 the isomer shift comes out as +4.59 mm/s.", "By Löwdin's projections in the DFT code, Au1's d orbitals hold 9.65 electrons, and dxy + dx²−y² − (dxz + dyz)/2 − dz² is −0.05, with z along the axis of Vzz; Au2's d orbitals hold 9.69 electrons, and dxy + dx²−y² − (dxz + dyz)/2 − dz² is −0.04, with z along the axis of Vzz. These counts move charge from anions to cations, so they compare only between sites with like neighbours, and to about 0.03 electron. A positive imbalance makes Vzz more positive, but uneven p orbitals, which aren't counted, often outweigh it.", "The isomer shift is against a source in Pt, from the density at the nucleus by a straight line that is fitted to the measured shifts of 12 sites. It misses those by nearly a fifth of their range, so the shift isn't given as a value."]}, "run_times": {"this_property": ["r²SCAN+rVV10 single point with electric field gradients (9 atoms, 1,920 k-points): 3.9 min on 16 vCPUs (Intel Xeon).", "r²SCAN+rVV10 single point with electric field gradients on a coarser k-mesh as a check (9 atoms, 972 k-points): 4.8 min on 4 vCPUs (Intel Xeon).", "r²SCAN+rVV10 single point (9 atoms, 480 k-points): 19 s on 16 vCPUs (AMD EPYC).", "Together these used 86 vCPU-minutes."]}}